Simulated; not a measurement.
{"formula": "RbSbBrF3", "space_group": "P-1", "property": "refractive index and optical absorption", "method": {"name": "r²SCAN by independent particles, moved to HSE06's gap, without excitons, local fields, phonons or spin–orbit coupling", "program": "dft", "known_error": "In our tests on 54 crystals with direct gaps over 1.2 eV, it missed the refractive index measured below the gap by 3% on average, while Abbe numbers were about a quarter too high, and absorption near the edge was often only half the measured."}, "notes": ["Local fields, which are strong in a molecule or a molecular ion, would lower the index most along its bonds, and can halve the birefringence. If p, d or f levels of Sb form a band edge, spin–orbit coupling mixes them, which can shrink the spread between polarisations.", "The onsets rest on HSE06's gap, which is too narrow in such halides, and leave out excitons, which lower a real edge and so take back part of that error. In our tests on five, that gap lay from 1.5 eV under the measured edge of absorption to 0.3 above it.", "Coordinates of k are in the reciprocal axes of the conventional cell.", "The remaining notes are on the crystal's structure and ground state.", "The gap of a halide in r²SCAN is typically 25 to 35% too narrow, by our tests."], "caution": "Some of these results are doubtful; see the notes after them.", "structure": {"cell": {"a": 4.494, "b": 7.7, "c": 8.97, "alpha": 110.45, "beta": 100.04, "gamma": 104.07}, "sites": [["Rb", "2i", 0.0148, 0.189, 0.3504], ["Sb", "2i", 0.314, 0.6608, 0.2078], ["Br", "2i", 0.437, 0.2675, 0.0714], ["F", "2i", 0.2209, 0.2584, 0.6988], ["F", "2i", 0.305, 0.6232, 0.415], ["F", "2i", 0.3962, 0.9446, 0.3189]], "relaxed_in": "r²SCAN", "starting_structure": "a measured one from the Crystallography Open Database"}, "values": {"refractive_index_at_long_wavelengths": 1.75, "electronic_permittivity": 3.08, "refractive_index_at_589_nm": 1.8, "refractive_index_at_589_nm_by_polarisation": {"at 50° from a": 1.68, "at 29° from b": 1.85, "at 40° from a": 1.86}, "birefringence_at_long_wavelengths": 0.161, "birefringence_at_589_nm": 0.189, "abbe_number": 24, "onset_of_direct_absorption_at_1_per_μm_eV": 4.94, "onset_above_band_gap_eV": 0.17, "onset_of_direct_absorption_at_10_per_μm_eV": 5.06, "direct_absorption_at_589_nm_per_μm": 0, "efficiency_of_an_ideal_solar_cell_0.5_μm_thick_by_direct_absorption_percent": 0.0}, "ground_state": {"method": "r²SCAN", "program": "dft", "energy_above_hull_meV_per_atom": 0, "magnetic_order": "none"}, "notes_on_the_results": {"notes": ["Every transition is moved up by 0.59 eV, which makes the least direct gap 4.94 eV, as in HSE06. The band gap in HSE06 is 4.77 eV, and without phonons nothing is absorbed between the two.", "The transition across r²SCAN's least direct gap, at a point near k = (0, 0.43, −0.5), is allowed: its Kane energy 2|p|²/m is 1.01 eV, as a mean over polarisations.", "Some polarisation reaches 1 per μm at 4.94 eV, and at 5.27 eV all of them do, a spread of 0.33 eV. The first polarisation lies at 16° from b and the last at 45° from c, 90° apart.", "Up to 12 eV, the mean ε₂, smoothed, has peaks of 5.8 at 6.1 eV and 2.6 at 9.7 eV.", "Spin–orbit coupling, which is left out, narrows the least direct gap by 0.09 eV, and may move the onsets by as much."]}, "run_times": {"this_property": ["HSE06 single point with band energies (12 atoms, 24 k-points, bands at 8 k-points): 21 s on 16 vCPUs (AMD EPYC).", "r²SCAN single point with independent-particle optics, 2 runs (12 atoms, 72 k-points): 22 s (1 k-point for the optics, 27 empty bands) and 5.5 min (51 empty bands) on 4 vCPUs (AMD EPYC).", "Together these used 29 vCPU-minutes."]}}